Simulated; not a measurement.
{"subject": "a clean grain boundary", "material": "Mo (bcc)", "boundary": "Σ51 (551)[1-10] symmetric tilt boundary", "method": "Plane-wave PAW DFT in our DFT code, at 0 K, without vibrations or spin–orbit coupling. The cell is a periodic bicrystal of 114 atoms, with two equivalent boundaries about 13 Å apart. r²SCAN relaxed its atoms (to 0.01 eV/Å, from a shaken start in place of the program's test for saddles) and its third vector, with the other two held at r²SCAN's bulk lattice. The boundary's energy is the bicrystal's excess over the perfect crystal, on the same k-points in the plane. The work of separation is the energy to part one boundary into two faces in the same repeat, so it has no plastic work and no larger reconstruction. The faces are as the cut leaves them, and may keep part of the boundary. r²SCAN relaxed the faces on a coarser mesh, and their energy is on the bicrystal's. The values in PBEsol and RPBE are single points on r²SCAN's structures, scaled evenly to each method's own bulk volume. The bicrystal's mesh has 56 k-points, a Gaussian smearing of 0.15 eV is extrapolated to none, and the smooth cutoff's middle is 450 eV in r²SCAN, 450 eV in PBEsol and 450 eV in RPBE. The search for lower electronic states was on for these energies.", "search": "Potentials only proposed the structures. 2,080 trials, many with annealing, varied the grains' slide and the boundary's number of atoms, in repeats of up to 2 coincidence cells. Most ran on the learned potential NEP89, and the learned potential PET-MAD ranked the best. The first two searches, which were independent, ended on the same energy. r²SCAN relaxed 5 candidates, and this is the lowest that ended soundly, or the simplest within 0.003 J/m² plus 0.7% of it. The cut is the weakest that the potential found among 103 flat and wavy ones, with the two weakest compared in r²SCAN.", "lab_check": "This sort missed its lab check, of clean boundaries in metals. The median of three of our higher-energy boundaries stood for a polycrystal. The energies were measured hot, and ours are at 0 K. Works of separation are unchecked.", "our_tests": "These are of samples from all our crystals. Of 62 boundaries searched again, about three times as long and from other seeds, 4 fell by 3 to 5% in energy and no other by over 1%. In 30, grains 1.7 times as thick changed the energy by 1.3% on average (at most 6.5%), and the excess volume by 0.03 Å (10% of its mean). Relaxing 13 again, with no symmetry and the program's own tolerances and test for saddles, left 12 within 0.5%, while one grain of the other transformed. On six, VASP's r²SCAN was within 3% of our DFT code's in the work of separation, and in the energy within 4%, or 0.003 J/m² for a twin of 0.02.", "geometry": {"relation": "The upper grain is the lower one turned by 180° about the boundary's normal.", "disorientation_deg": 16.1, "lower_grain's_directions": {"x": "[1-10]", "y": "[1 1 -10]"}, "r²SCAN_lattice_constants_A": [3.151, 3.151, 3.151], "in_series": ["symmetric tilt about [1-10], at 163.9° (the tilt angle, which is 0° on (001))"]}, "boundary_energy_J_m2": {"r²SCAN": 1.795, "PBEsol": 1.749, "RPBE": 1.608}, "work_of_separation_J_m2": {"r²SCAN": 4.59, "PBEsol": 4.84, "RPBE": 3.95}, "agreement": "The methods agree on the sign of the boundary's energy, and span 10% of r²SCAN's value. The methods agree on the sign of the work of separation, and span 19% of r²SCAN's value.", "r²SCAN_form": {"about": "A bond joins atoms within 3.8 Å. An atom is disturbed if its nearest shells, of twelve or more atoms, lie, as a root mean square, over a tenth of the shortest bond from their places in either grain. A hole's radius is the distance from its middle to the nearest nucleus. Counts are for one boundary.", "excess_volume_A3_per_A2": 0.21, "repeat_in_coincidence_cells": 1, "repeat's_area_A2": 70.9, "the_boundary's_plane_is": "no mirror or glide plane", "disturbed_atoms_per_nm2": 25.4, "net_bonds_missing_per_nm2": 5.6, "bonds_cut_in_separation_per_nm2": 55.0, "shortest_distances_A": {"bicrystal": {"Mo–Mo": 2.39}, "bulk": {"Mo–Mo": 2.73}}, "roomiest_hole's_radius_A": {"bicrystal": 2.09, "bulk": 1.76}}, "r²SCAN_sites": {"about": "The 12 most disturbed of the boundary's unlike sites, and then the bulk's.", "columns": ["element", "height_over_the_boundary_A", "in_each_repeat", "bonds", "shortest_bond_A", "mean_bond_A", "voronoi_volume_A3", "bader_charge_e"], "rows": [["Mo", -0.78, 1, 11, 2.42, 2.78, 15.2, -0.16], ["Mo", 0.44, 1, 13, 2.39, 2.95, 15.6, -0.13], ["Mo", 2.3, 1, 12, 2.39, 2.83, 15.0, -0.16], ["Mo", 0.7, 1, 15, 2.64, 3.09, 18.1, 0.12], ["Mo", -0.87, 1, 13, 2.55, 2.85, 15.2, -0.06], ["Mo", -2.59, 1, 12, 2.44, 2.83, 15.3, -0.13], ["Mo", -0.95, 1, 15, 2.72, 3.07, 17.9, 0.03], ["Mo", 0.4, 1, 13, 2.55, 2.87, 15.4, -0.07], ["Mo", 0.37, 1, 14, 2.7, 3.01, 17.4, 0.02], ["Mo", 2.48, 1, 13, 2.57, 2.86, 15.6, 0.04], ["Mo", 1.6, 1, 16, 2.68, 3.13, 17.7, 0.05], ["Mo", -0.87, 1, 14, 2.72, 2.97, 16.7, -0.03], ["Mo", "bulk", null, 14, 2.73, 2.91, 15.6, 0.0]]}, "r²SCAN_other_forms": [{"repeat_in_coincidence_cells": 2, "boundary_energy_J_m2": 1.857, "excess_volume_A3_per_A2": 0.2}, {"repeat_in_coincidence_cells": 1, "boundary_energy_J_m2": 1.858, "excess_volume_A3_per_A2": 0.24}], "r²SCAN_structure": {"about": "The relaxed bicrystal, in Cartesian Å. One boundary lies at z = 12.79, and the other at about 0.", "cell": [[4.456, 0.0, 0.0], [-2.228, 15.911, 0.0], [0.0, 0.0, 25.572]], "atoms": ["Mo -1.11 12.62 0.37", "Mo 1.11 11.10 0.37", "Mo 1.11 14.24 0.40", "Mo -1.11 15.78 0.44", "Mo -1.11 9.40 0.70", "Mo 1.11 7.29 1.26", "Mo 3.34 5.77 1.36", "Mo 1.11 4.21 1.46", "Mo 3.34 2.72 1.60", "Mo 1.11 1.38 2.30", "Mo 1.11 15.75 2.48", "Mo -1.11 14.18 2.60", "Mo 1.11 12.63 2.66", "Mo -1.11 11.07 2.74", "Mo 1.11 9.48 2.92", "Mo 3.34 7.90 3.20", "Mo 1.11 6.24 3.53", "Mo 3.34 4.69 3.73", "Mo 1.11 3.19 4.04", "Mo 3.34 1.64 4.36", "Mo 1.11 0.06 4.65", "Mo 1.11 14.43 4.80", "Mo -1.11 12.87 4.93", "Mo 1.11 11.32 5.04", "Mo -1.11 9.77 5.19", "Mo 1.11 8.22 5.40", "Mo 3.34 6.63 5.64", "Mo 1.11 5.07 5.93", "Mo 3.34 3.51 6.23", "Mo 1.11 1.94 6.54", "Mo 3.34 0.38 6.80", "Mo -1.11 14.72 7.03", "Mo 1.11 13.18 7.21", "Mo -1.11 11.63 7.32", "Mo 1.11 10.08 7.44", "Mo -1.11 8.53 7.60", "Mo 1.11 6.96 7.79", "Mo 3.34 5.40 8.09", "Mo 1.11 3.84 8.40", "Mo 3.34 2.30 8.70", "Mo 1.11 0.70 8.99", "Mo 1.11 15.04 9.26", "Mo -1.11 13.49 9.50", "Mo 1.11 11.93 9.62", "Mo -1.11 10.36 9.68", "Mo 1.11 8.81 9.76", "Mo 3.34 7.22 9.95", "Mo 1.11 5.68 10.20", "Mo 3.34 4.29 10.69", "Mo 1.11 2.76 10.88", "Mo 3.34 1.21 11.04", "Mo -1.11 15.32 11.45", "Mo 1.11 13.70 11.84", "Mo 1.11 10.47 11.91", "Mo -1.11 8.89 11.92", "Mo -1.11 12.05 11.92", "Mo 1.11 7.32 12.01", "Mo 3.34 3.29 13.16", "Mo 1.11 4.81 13.15", "Mo 1.11 1.67 13.19", "Mo 3.34 0.13 13.23", "Mo 3.34 6.51 13.49", "Mo 1.11 8.63 14.04", "Mo -1.11 10.14 14.14", "Mo 1.11 11.70 14.25", "Mo -1.11 13.20 14.38", "Mo 1.11 14.53 15.08", "Mo 1.11 0.16 15.27", "Mo 3.34 1.73 15.39", "Mo 1.11 3.28 15.45", "Mo 3.34 4.84 15.53", "Mo 1.11 6.43 15.70", "Mo -1.11 8.01 15.99", "Mo 1.11 9.67 16.31", "Mo -1.11 11.22 16.52", "Mo 1.11 12.72 16.82", "Mo -1.11 14.27 17.15", "Mo 1.11 15.85 17.44", "Mo 1.11 1.48 17.59", "Mo 3.34 3.04 17.72", "Mo 1.11 4.59 17.82", "Mo 3.34 6.14 17.97", "Mo 1.11 7.70 18.19", "Mo -1.11 9.28 18.43", "Mo 1.11 10.84 18.71", "Mo -1.11 12.40 19.01", "Mo 1.11 13.97 19.32", "Mo -1.11 15.53 19.59", "Mo 3.34 1.19 19.81", "Mo 1.11 2.73 19.99", "Mo 3.34 4.28 20.11", "Mo 1.11 5.83 20.23", "Mo 3.34 7.39 20.38", "Mo 1.11 8.95 20.58", "Mo -1.11 10.52 20.88", "Mo 1.11 12.07 21.19", "Mo -1.11 13.61 21.49", "Mo 1.11 15.21 21.78", "Mo 1.11 0.87 22.05", "Mo 3.34 2.43 22.29", "Mo 1.11 3.98 22.40", "Mo 3.34 5.55 22.47", "Mo 1.11 7.10 22.55", "Mo -1.11 8.69 22.74", "Mo 1.11 10.23 22.99", "Mo -1.11 11.63 23.47", "Mo 1.11 13.15 23.67", "Mo -1.11 14.70 23.82", "Mo 3.34 0.59 24.24", "Mo 1.11 2.21 24.63", "Mo 1.11 5.44 24.70", "Mo 3.34 7.02 24.70", "Mo 3.34 3.86 24.70", "Mo 1.11 8.59 24.79"]}, "run_times": ["search for the boundary's low forms, on the learned potential NEP89 (in LAMMPS) and the learned potential PET-MAD, 2 runs: 644 to 1,270 s each on 16 vCPUs (AMD EPYC).", "r²SCAN relaxation of the bulk, in our DFT code (1 atoms): 12 s on 16 vCPUs (AMD EPYC).", "r²SCAN relaxation of one form of the boundary, with single points of it and of the perfect crystal, in our DFT code, 3 runs (114 to 124 atoms): 675 to 1,313 s each on 16 vCPUs (AMD EPYC, Intel Xeon).", "r²SCAN relaxation of one form of the boundary, with single points of it and of the perfect crystal, in our DFT code, 2 runs (246 to 254 atoms): 1,326 to 2,441 s each on 32 vCPUs (AMD EPYC, Intel Xeon).", "r²SCAN single points of the bicrystal and the perfect crystal, in our DFT code, 3 runs (114 to 254 atoms): 1,407 to 3,183 s each on 32 vCPUs (AMD EPYC).", "search for the weakest cut, on the learned potential PET-MAD (114 atoms): 71 s on 16 vCPUs (AMD EPYC).", "r²SCAN relaxation and single point of the cleaved cell, in our DFT code, 2 runs (114 atoms): 1,195 to 1,627 s each on 32 vCPUs (AMD EPYC).", "PBEsol relaxation of the bulk, in our DFT code (1 atoms): 13 s on 16 vCPUs (AMD EPYC).", "PBEsol single points of the bicrystal and the perfect crystal, in our DFT code (114 atoms): 1,104 s on 16 vCPUs (AMD EPYC).", "PBEsol single point of the cleaved cell, in our DFT code (114 atoms): 692 s on 32 vCPUs (AMD EPYC).", "RPBE relaxation of the bulk, in our DFT code (1 atoms): 13 s on 16 vCPUs (AMD EPYC).", "RPBE single points of the bicrystal and the perfect crystal, in our DFT code (114 atoms): 1,143 s on 16 vCPUs (AMD EPYC).", "RPBE single point of the cleaved cell, in our DFT code (114 atoms): 459 s on 32 vCPUs (AMD EPYC).", "r²SCAN single points of the bicrystal and the perfect crystal, in our DFT code, in which at least one calculation stopped for want of memory: 2,825 s on 32 vCPUs (AMD EPYC)."]}